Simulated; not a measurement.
{"formula": "Pb(BF4)2", "space_group": "C2/m", "property": "relaxed structure and formation energy", "method": {"name": "r²SCAN", "program": "dft", "known_error": "On oxides and halides in our tests, it missed measured formation enthalpies by 0.07 eV per atom and volumes by 1% on average. Its competing phases and elements may have used any of our builds. Put on one zero, their energies agreed within 0.13 meV per atom in nine of ten, but about one magnetic run in fifty ended in another state."}, "notes": ["A learned potential took the relaxation's first steps, and DFT finished it. No distortion of lower symmetry was looked for, except any that an order of spins or orbitals brings, so the crystal may be unstable against one.", "The values with spin–orbit coupling rest on a further run, with no atom moved. All the others leave it out. In our tests on four compounds of Pb, formation energies lay 0.12 eV per atom below measured enthalpies on average without the coupling, and 0.03 below with it.", "The hull is built from a list of measured and predicted phases of these elements, in the same method. Most of those were relaxed by a learned potential and then loosely by DFT, which in a few left the potential's cell as it was.", "Without spin–orbit coupling, which lowers free atoms of Tl, Pb, Bi and Po, the cohesive energy is too high.", "A label such as F1 counts that element's sites, in the structure's order.", "The formation energy is relative to fcc Pb, α-rhombohedral B and F₂ molecules.", "Without spin–orbit coupling, the gap in r²SCAN of a halide of Tl or Pb is typically about 10% too narrow.", "With spin–orbit coupling a gap in r²SCAN is usually too narrow, so it needn't be nearer the real one than the gap without."], "values": {"formation_energy_eV_per_atom": -2.989, "energy_above_hull_meV_per_atom": 0, "cohesive_energy_eV_per_atom": 5.01, "band_gap_eV": 6.49, "gap_is_direct": false, "least_direct_gap_eV": 6.7, "density_g_per_cm3": 4.9, "volume_Å3_per_atom": 11.74, "magnetic_order": "none", "formation_energy_with_spin_orbit_eV_per_atom": -2.949, "band_gap_with_spin_orbit_eV": 5.77, "least_direct_gap_with_spin_orbit_eV": 6.0, "dimensions_of_bonding": 3, "is_polar": false, "nearest_neighbours_Å": {"B–F": 1.39, "Pb–F": 2.56}, "neighbours": {"Pb": "10 F (2 at 2.56, 4 at 2.63 and 4 at 2.82 Å) [4 more F at 3.38 Å]", "B": "4 F (1 at 1.39, 2 at 1.40 and 1 at 1.42 Å)", "F1": "1 B at 1.39 Å and 1 Pb at 2.56 Å (B–F–Pb 162°)", "F2": "1 B at 1.42 Å and 2 Pb at 2.82 Å", "F3": "1 B at 1.40 Å and 1 Pb at 2.63 Å (B–F–Pb 154°)"}, "lowest_mixture_of_other_formulas": [{"formula": "BF3", "space_group": "P2_1/c", "share_of_atoms": 0.606, "formation_energy_eV_per_atom": -2.998, "structure_is_from": "the Materials Project"}, {"formula": "Pb3(BF4)F5", "space_group": "P2_1/c", "share_of_atoms": 0.394, "formation_energy_eV_per_atom": -2.752, "structure_is_by_analogy": true}], "energy_above_that_mixture_meV_per_atom": -88}, "structure": {"cell": {"a": 12.091, "b": 4.92, "c": 4.676, "beta": 111.8}, "sites": [["Pb", "2a", 0, 0, 0], ["B", "4i", 0.347, 0, 0.3981], ["F", "4i", 0.2238, 0, 0.318], ["F", "4i", 0.4036, 0, 0.7235], ["F", "8j", 0.1177, 0.2665, 0.7154]], "relaxed_in": "r²SCAN", "before_relaxation": {"source": "a calculated one, made by putting other elements into a structure from the Materials Project or the Crystallography Open Database and relaxing it with the learned potential PET-OMat", "space_group": "C2/m", "cell": {"a": 12.192, "b": 5.015, "c": 4.822, "beta": 111.95}, "sites": [["Pb", "2a", 0, 0, 0], ["B", "4i", 0.3463, 0, 0.3889], ["F", "4i", 0.2225, 0, 0.3117], ["F", "4i", 0.4034, 0, 0.708], ["F", "8j", 0.1191, 0.2679, 0.7238]]}}, "notes_on_the_results": {"notes": ["Through its 10 F, Pb shares edges with 2 Pb, and corners with 10 B. Through its 4 F, B shares corners with 5 Pb.", "Another structure of this formula, one from our own calculations in space group C2, is level with the crystal, and has nearly the same volume.", "No moments survive from a start with parallel spins.", "The band gap is indirect, from the zone-boundary point k = (0.5, 0.5, 0) to the zone-boundary point k = (0, 0, 0.5). The least direct gap lies at the zone-boundary point k = (0, 0, 0.5). Here k is in the reciprocal axes of the conventional cell."]}, "run_times": {"relaxation_and_ground_state": ["r²SCAN single point, 2 runs (11 atoms): 10 s (48 k-points) and 13 s (75 k-points, spin-polarised) on 4 vCPUs (Intel Xeon).", "r²SCAN relaxation (11 atoms, 75 k-points, 7 steps): 17 s on 4 vCPUs (Intel Xeon).", "r²SCAN relaxation (11 atoms, 336 k-points, 2 steps): 11 s on 16 vCPUs (Intel Xeon).", "r²SCAN single point with band energies, 2 runs (11 atoms, 75 k-points): 13 s (bands at 37 k-points) and 24 s (bands at 138 k-points) on 4 vCPUs (Intel Xeon).", "r²SCAN+SOC single point with band energies, 2 runs (11 atoms, 48 k-points): 4 s (bands at 12 k-points) and 9 s (with a search for the band edges over many further k-points) on 16 vCPUs.", "Together these used 12 vCPU-minutes."]}}